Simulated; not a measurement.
{"formula": "CoRh6Ga", "space_group": "C2/m", "property": "orbital make-up of the electronic states", "method": {"name": "r²SCAN, with Löwdin's projections of the states", "program": "our DFT code", "known_error": "In our tests on 61 crystals, our DFT code and VASP agreed within 0.05 eV on a centre and 1 point on a share nine times in ten, but another choice of orbitals often changes a share by 10 to 60% of itself, and typically moves a centre by 0.1 eV, or by 0.3 for an early metal's d and 0.7 for a metal's p."}, "notes": ["Our DFT code projects the states on free atoms' orbitals, made orthogonal by Löwdin's method, and our own script averages over energy, so counts and shares are approximate.", "A shell's centre is the mean energy of the middle 80% of its filled states, over all its element's atoms, and its marks are the means around their 10% and 90% points. Its count includes its share of the bonds, so a formally empty shell has one too.", "Energies are from the Fermi level, and states are counted down to −12 eV, or −17 for Ga 4s and Ga 4p. A shell may have gaps between its marks, so its centre is a mean and needn't be a level. Weight in a distant band can pull a mark far out, and the centre too.", "Densities of states are of both spins, and are converged to about 5%, except beside narrow peaks and in dips. Those at the Fermi level are averaged over about 0.1 eV, so beside a steep edge they take in its tail.", "The rest of the states lies in shells that aren't named, such as most elements' outer s, or in no orbital, as between the atoms. Most metals' empty p shells aren't projected on, so their neighbours' counts and shares take in part of that weight.", "The remaining notes are on the crystal's structure and ground state.", "r²SCAN puts the magnetic metals Cr, Fe and Co too low in energy beside many of their compounds, so one that has been made can seem unstable, most of all where that element is among its competing phases.", "r²SCAN can give a metal moments that are too large, or that the real one lacks, and can choose the wrong order."], "structure": {"cell": {"a": 8.367, "b": 3.805, "c": 7.609, "beta": 117.11}, "sites": [["Co", "2a", 0, 0, 0], ["Rh", "4i", 0.2511, 0, 0.8766], ["Rh", "4i", 0.2492, 0, 0.3733], ["Rh", "4i", 0.5004, 0, 0.7536], ["Ga", "2c", 0, 0, 0.5]], "relaxed_in": "r²SCAN", "starting_structure": "a calculated one from the Alexandria database"}, "values": {"filled_shells": {"Co 3d": {"electrons_per_atom": 7.6, "centre_eV": -2.77, "lower_mark_eV": -5.0, "upper_mark_eV": -0.6}, "Rh 4d": {"electrons_per_atom": 8.2, "centre_eV": -2.99, "lower_mark_eV": -5.3, "upper_mark_eV": -0.8}, "Ga 4s": {"electrons_per_atom": 1.2, "centre_eV": -7.51, "lower_mark_eV": -9.0, "upper_mark_eV": -2.1}, "Ga 4p": {"electrons_per_atom": 2.2, "centre_eV": -4.14, "lower_mark_eV": -6.1, "upper_mark_eV": -1.3}}, "states_at_the_fermi_level_per_eV_per_atom": 0.73, "mean_states_per_eV_per_atom_in_ranges_from_the_fermi_level": {"−1.5 to 0 eV": 1.28, "−0.3 to 0 eV": 0.78, "0 to 0.3 eV": 0.93, "0 to 1.5 eV": 0.87}, "shares_at_the_fermi_level_percent": {"Rh 4d": 73, "Co 3d": 18, "Ga 4p": 2, "Ga 4s": 1, "the rest": 6}, "states_at_the_fermi_level_per_eV_per_atom_of_its_element": {"Co 3d": 1.05, "Rh 4d": 0.71, "Ga 4s": 0.033, "Ga 4p": 0.13}}, "ground_state": {"method": "r²SCAN", "program": "our DFT code", "energy_above_hull_meV_per_atom": 32, "magnetic_order": "antiferromagnetic"}, "notes_on_the_results": {"notes": ["Within 1.5 eV of the Fermi level the density of states, per eV and atom and averaged over about 0.1 eV, is highest (1.72) at −1.10 eV. Within 1.5 eV of the Fermi level it is lowest (0.41) at the upper end of that range."]}, "run_times": {"this_property": ["Our DFT code, r²SCAN single point with density of states (16 atoms, 300 k-points, 1,805-point k-mesh for the density of states, spin-polarised): 2.4 min on 16 vCPUs (AMD EPYC)."]}}